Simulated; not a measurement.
{"formula": "Zr6FeSb2", "space_group": "P-62m", "property": "surface energy and work function", "of": {"face": "(1 1 -2 0)", "terminations": ["2 Zr, with FeSb2 at 0.93 Å beneath it as cut", "Zr, with 2 Zr at 0.29 Å beneath it as cut"]}, "method": {"name": "r²SCAN on a slab", "program": "dft", "known_error": "In our r²SCAN tests on four faces of Fe and Ni, work functions were 0.25 to 1.0 eV too low, and Fe's mean surface energy matched measurement; other magnets' are untested."}, "notes": ["The slab was started in the crystal's magnetic order, and no other was tried at the face.", "The surface stress is rough: in our test on one face of a metal, it went from 0.8 to 1.9 N/m with the mesh and the thickness.", "The moments are sizes, for each element's outermost atoms, however deep those lie. Each is within a sphere whose radius is about 0.4 of its atom's shortest bond, so a change in that bond at the face changes the value by that alone.", "The cut breaks 20.1 Zr–Zr (3.30 to 3.33 Å), 16.1 Zr–Sb (3.00 to 3.02 Å) and 2.0 Zr–Fe (3.14 Å) bonds per nm², for the two new faces together.", "The slab's two sides differ, so its energy and stress are their means, and any pair of numbers is in the order of the terminations.", "The slab is bare and stoichiometric. A learned potential (PET-OMat) chose its cut and starting positions, from which r²SCAN relaxed it, with its middle held. A reconstruction may have been missed, and no other thickness was tried.", "The values leave out spin–orbit coupling.", "The remaining notes are on the crystal's structure and ground state.", "r²SCAN can give a metal moments that are too large, or that the real one lacks, and can choose the wrong order."], "structure": {"cell": {"a": 7.773, "c": 3.699}, "sites": [["Zr", "3f", 0.4039, 0, 0], ["Zr", "3g", 0.7605, 0, 0.5], ["Fe", "1a", 0, 0, 0], ["Sb", "2d", "1/3", "2/3", 0.5]], "relaxed_in": "r²SCAN", "starting_structure": "a calculated one from the Materials Project", "slab": {"atoms": 36, "thickness_A": 15.5, "surface_cell": {"a": 3.7, "b": 13.46, "gamma": 90.0}}}, "values": {"mean_surface_energy_J_per_m2": 1.51, "work_function_eV": [3.46, 3.47], "mean_tensile_surface_stress_averaged_over_directions_N_per_m": 0.7, "outer_atoms_move_out_from_slab_middle_A": [{"Zr": -0.11}, {"Zr": 0.03}], "moment_within_spheres_of_topmost_atoms_μB": [{"Fe": 1.47}, {"Fe": 1.61}], "their_moment_within_spheres_in_the_crystal_μB": [{"Fe": 2.03}, {"Fe": 2.03}]}, "ground_state": {"method": "r²SCAN", "program": "dft", "energy_above_hull_meV_per_atom": 0, "magnetic_order": "antiferromagnetic"}, "run_times": {"this_property": ["The learned potential PET-OMat, first guess at the structure, which DFT may not use (18 atoms): 11 s on 4 vCPUs (AMD EPYC).", "The learned potential PET-OMat, screening and relaxations of candidate slabs, 3 runs (at most 96 atoms): from 47 s (1 face) to 3.1 min (8 faces) on 16 vCPUs (AMD EPYC), summing to 6.5 min.", "r²SCAN relaxation in a fixed cell, 3 runs (spin-polarised, cell with vacuum): from 1.7 min (18 atoms, 50 k-points, 5 steps) to 12 min (54 atoms, 15 k-points, 10 steps) on 16 vCPUs (AMD EPYC), summing to 16 min.", "r²SCAN single point, 5 runs (spin-polarised): from 82 s (18 atoms, 630 k-points) to 3.5 min (36 atoms, 75 k-points, cell with vacuum) on 16 vCPUs (AMD EPYC), summing to 10 min.", "r²SCAN relaxation in a fixed cell (54 atoms, 15 k-points, spin-polarised, cell with vacuum, 8 steps): 9.9 min on 16 vCPUs (AMD EPYC).", "r²SCAN single point, 2 runs (54 atoms, 35 k-points, spin-polarised, cell with vacuum): 5.9 to 6.8 min each on 16 vCPUs (AMD EPYC).", "Together these used 15 vCPU-hours.", "These runs were for 4 cuts of its faces together."]}}